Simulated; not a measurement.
{"formula": "LiAg2PO4", "space_group": "I-4", "property": "relaxed structure and formation energy", "method": {"name": "r²SCAN", "program": "dft", "known_error": "On oxides and halides in our tests, it missed measured formation enthalpies by 0.07 eV per atom and volumes by 1% on average. Its competing phases and elements may have used any of our builds. Put on one zero, their energies agreed within 0.13 meV per atom in nine of ten, but about one magnetic run in fifty ended in another state."}, "notes": ["A learned potential took the relaxation's first steps, and DFT finished it. No distortion of lower symmetry was looked for, except any that an order of spins or orbitals brings, so the crystal may be unstable against one.", "The hull is built from a list of measured and predicted phases of these elements, in the same method. Most of those were relaxed by a learned potential and then loosely by DFT, which in a few left the potential's cell as it was.", "In our tests the cohesive energies of 22 transition metals missed by 0.4 eV per atom on average, and a compound carries its elements' errors in proportion.", "A label such as Ag1 counts that element's sites, in the structure's order.", "The formation energy is relative to bcc Li, fcc Ag, black P (measured enthalpies usually start from red P or else from white P, which lies higher) and O₂ molecules.", "Our list of phases has no other structure of this formula, so none was compared.", "r²SCAN puts Cu's and Ag's filled d levels too high, so such a compound's gap is typically 0.8 to 1.5 eV too narrow, and can close."], "structure": {"cell": {"a": 4.894, "c": 8.171}, "sites": [["Li", "2a", 0, 0, 0], ["Ag", "2b", 0, 0, 0.5], ["Ag", "2c", 0, 0.5, 0.25], ["P", "2d", 0, 0.5, 0.75], ["O", "8g", 0.1399, 0.2832, 0.8594]], "relaxed_in": "r²SCAN", "before_relaxation": {"source": "a calculated one from the Alexandria database", "space_group": "I-4", "cell": {"a": 4.937, "c": 8.459}, "sites": [["Li", "2a", 0, 0, 0], ["Ag", "2b", 0, 0, 0.5], ["Ag", "2c", 0, 0.5, 0.25], ["P", "2d", 0, 0.5, 0.75], ["O", "8g", 0.1417, 0.2849, 0.8574]]}}, "values": {"formation_energy_eV_per_atom": -1.676, "energy_above_hull_meV_per_atom": 10, "cohesive_energy_eV_per_atom": 4.43, "band_gap_eV": 1.55, "gap_is_direct": false, "least_direct_gap_eV": 2.1, "density_g_per_cm3": 5.39, "volume_Å3_per_atom": 12.23, "magnetic_order": "none", "dimensions_of_bonding": 3, "is_polar": false, "nearest_neighbours_Å": {"P–O": 1.55, "Li–O": 1.93, "Ag–O": 2.36}, "neighbours": {"Li": "4 O at 1.93 Å [LiO₄ tetrahedron]", "Ag1": "4 O at 2.36 Å and 4 Ag at 3.19 Å [AgO₄ tetrahedron, angles 104 to 122°]", "Ag2": "4 O at 2.41 Å, 4 Li at 3.19 Å and 4 Ag at 3.19 Å", "P": "4 O at 1.55 Å", "O": "1 P at 1.55 Å, 1 Li at 1.93 Å and 2 Ag at 2.36 and 2.41 Å"}, "lowest_mixture_of_other_formulas": [{"formula": "Ag3PO4", "space_group": "C2/c", "share_of_atoms": 0.667, "formation_energy_eV_per_atom": -1.234, "structure_is_by_analogy": true}, {"formula": "Li3PO4", "space_group": "Pmn2_1", "share_of_atoms": 0.333, "formation_energy_eV_per_atom": -2.588, "structure_is_from": "the Materials Project"}], "energy_above_that_mixture_meV_per_atom": 10}, "notes_on_the_results": {"notes": ["Through its 4 O, Li shares corners with 8 Ag and 4 P. Through its 4 O, each Ag shares corners with 4 Li, 4 Ag (Ag–O–Ag 84°) and 4 P. Through its 4 O, P shares corners with 4 Li and 8 Ag.", "The Ag₃PO₄ in the mixture lies 12 meV per atom below a measured form, which is in space group P-43n (COD 1007043).", "The relaxed crystal is itself among the listed phases, one from Alexandria.", "No moments survive from a start with parallel spins.", "The band gap is indirect, from a point near k = (0.54, 0.08, 0.03) to Γ. The least direct gap lies at Γ. Here k is in the reciprocal axes of the conventional cell."]}, "run_times": {"relaxation_and_ground_state": ["The learned potential PET-MAD, first guess at the structure, which DFT may not use (8 atoms): 11 s on 4 vCPUs (AMD EPYC).", "r²SCAN single point, 2 runs (8 atoms): 8 s (5×5×5 k-mesh, spin-polarised) and 9 s (432 k-points) on 4 vCPUs (AMD EPYC).", "r²SCAN relaxation (8 atoms, 5×5×5 k-mesh, 6 steps): 8 s on 4 vCPUs (AMD EPYC).", "r²SCAN single point with band energies, 3 runs (8 atoms, 5×5×5 k-mesh): from 6 s (bands at 18 k-points) to 9 s (bands at 88 k-points) on 4 vCPUs (AMD EPYC), summing to 21 s.", "Together these used 3.8 vCPU-minutes."]}}